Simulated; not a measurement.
{"property": "formation energy and charge levels of a defect in a 2D semiconductor or insulator", "host": "monolayer InSe (GaSe type)", "formula": "InSe", "defect": "an interstitial of Ni inside the layer", "symbol": "Ni_i", "series": ["Interstitials in monolayer InSe, with what is put in changing", "Monolayers with Ni as an interstitial, with the host changing"], "method": "Plane-wave PAW DFT in our DFT code, on a free-standing monolayer that repeats only in its plane, with no symmetry and no vibrations. r²SCAN+rVV10 made 100 rough relaxations in a cell of 36 sites at one k-point, from different sites, remade bonds, random moves and net spins, and from the lowest neutral shapes among 120 relaxations in the learned potential PET-MAD and in another. r²SCAN+rVV10 relaxed the lowest few at each charge in the main cell of 144 sites at Γ, and HSE06, which has no dispersion here, relaxed the lowest few of those, and each charge's shape at the next. r²SCAN+rVV10 also tried HSE06's lowest. rev-vdW-DF2 relaxed only r²SCAN+rVV10's lowest, or failing that HSE06's. Each of these three functionals has its own lattice, which is held. Forces were brought under 0.025 eV/Å. The charges from −2 to +2 were tried. The screened hybrid is a single point on HSE06's structure. It is r²SCAN with a share of exact exchange that follows the sheet's calculated screening, from 14% at short range to 100% at long range. Spin–orbit coupling is only in the values that name it, which are single points with any moment along the normal. Each listed charge's lowest state in the main cell was tested by our DFT code's search for lower electronic states. A charged cell is corrected to a lone defect by our own form of the dielectric-slab correction (after Komsa and others, Phys. Rev. X 4, 031044), with r²SCAN+rVV10's static polarisabilities and the far atoms' potentials.", "lab_check_and_known_error": "This kind missed its lab check for levels, sites and ionisation energies, and passed it for the type of doping. The levels were measured by tunnelling in Mo and W dichalcogenides on substrates, while these sheets are free, and are themselves uncertain by 0.1 to 0.35 eV. With spin–orbit shifts added, HSE06's one-electron levels missed 21 measured depths by 0.30 eV on average (14% of the gap, against a mark of 10%), mostly by being shallower, and ordered 87% of clearly different pairs rightly. Its charge transition levels missed 12 by 0.29 eV (15%), the screened hybrid's by 0.27 (14%), and both ordered only 55% rightly. HSE06 had the measured type of doping in 24 of 26 cases, and the site, shape or spin in 10 of 14, some of them measured on thicker crystals, and two hosts' ionisation energies missed by 3% on average. Before doubtful measurements were set aside those were 25 of 29, 10 of 15 and, for three hosts, 6%. No formation energy was checked against a measurement. In r²SCAN+rVV10, and mostly in Mo and W dichalcogenides, a cell about twice as large moved formation energies and levels by 0.02 eV on average (under 1% of the mean energy or gap), though a shallow carrier's can move by 0.2. In that functional VASP repeated 49 formation energies to 0.02 eV on average (0.7% of their mean size), and 99 levels to under 0.01 eV (0.3% of the gap). In 59 cases from across this kind, a search with three times the starts found an HSE06 state that was over 0.1 eV lower (4% of a typical gap) at 10 of 195 charges, by up to 0.85 eV, though at none in a Mo or W dichalcogenide.", "definitions": "A defect counts as named while its guests stay near their sites and no other atom leaves its own by most of a bond. Other defects of the same atoms, such as swaps, weren't searched in full. Charge transition levels are thermodynamic, between the lowest shapes and spins found at each charge, and include the weakly screened energy of charging a sheet in vacuum. Of the band gaps, only the screened hybrid's and G₀W₀'s have that energy too, so a level just beyond another method's edge (a negative depth) can be inside a free sheet's gap. The screened hybrid's depths can be a few tenths of an eV too large, as its gap is mostly wider than G₀W₀'s and lacks spin–orbit coupling. A substrate or a dielectric would narrow the gap, and make donors and acceptors shallower. A carrier spreads over the cell if its mean weight on the outer half of the atoms is over 60% of that on all. A charge that is only such a carrier isn't counted, and a method that doesn't hold a charge has no value for its levels. A defect that is positive at mid-gap acts as a donor, and one that is negative as an acceptor, while a neutral one may still be a deep trap. There two charges are given where a level lies within 0.1 eV, and a neutral defect's spread carrier counts as given up. The screening length is 2π times the in-plane polarisability. One-electron levels are Kohn–Sham eigenvalues above that method's valence band, aligned by the far atoms with no charge correction. They're among the ten bands on either side of the last filled one, less those that spread over the cell. Without spin or spin–orbit coupling each holds two electrons. HSE06's solid reservoirs have r²SCAN+rVV10's cells, which are scaled to its own minimum unless they hold layers, chains or molecules. In a limit that is rich in one of the host's elements, the monolayer sets the other's, and no further compound is considered. A method in which the monolayer is unstable against its elements has no such limits. Heights count from the bent sheet, and nearest atoms are in Å from the defect's middle, with z along the normal. Moments are Hirshfeld's. A small v is a vacancy.", "notes": ["The functionals differ over magnetic metals, and HSE06 suits them least, so formation energies from metallic Ni are less sure, though the levels don't rest on that. In HSE06, r²SCAN+rVV10 and rev-vdW-DF2 that metal has 0.9, 0.7 and 0.6 μB, and a cohesion of 3.4, 4.8 and 4.9 eV an atom.", "In HSE06 the level to the charge +2 lies well inside the valence band, and isn't listed.", "At the charge -1, HSE06 didn't hold a further electron at the defect.", "In r²SCAN+rVV10 the level to the charge -2 lies well inside the conduction band, and isn't listed."], "host_values": {"lattice_constants_Å": {"HSE06": [4.039], "r²SCAN+rVV10": [4.007], "rev-vdW-DF2": [4.049]}, "bonds_in_HSE06_Å": {"In–Se": [2.65], "In–In": [2.8]}, "band_gap_eV": {"HSE06": 2.27, "screened hybrid": 3.18, "r²SCAN+rVV10": 2.07, "rev-vdW-DF2": 1.46, "r²SCAN+rVV10 with spin–orbit coupling": 2.05, "G₀W₀ from r²SCAN, on HSE06's structure": 3.02}, "valence_band_from_the_vacuum_eV": {"HSE06": -6.43, "screened hybrid": -6.95, "r²SCAN+rVV10": -6.27, "rev-vdW-DF2": -6.16, "r²SCAN+rVV10 with spin–orbit coupling": -6.24}, "static_screening_length_in_r²SCAN+rVV10_Å": 40.1, "carriers_trapped_by_the_perfect_sheet": {"about": "In the same cells and methods, the sheet with no defect was searched for a pair of holes or of electrons that traps itself, from joined atoms and broken bonds, and in HSE06 for a single carrier, from a few distortions. A positive depth means that they are lower trapped than in the band, and a negative one that the state is metastable. No barrier to trapping was calculated, and none of this was checked against a measurement.", "states": [{"carriers": "a hole", "structure_in_HSE06": "No bond is made or broken. The largest moment is 0.09 μB, on Se.", "transition": "(+1/0)", "above_the_valence_band_eV": {"HSE06": -0.24, "screened hybrid": 0.2}}, {"carriers": "two holes", "structure_in_HSE06": "One In lies 1.09 Å outwards from a site of In, with 3 Se at 2.52 Å. One In lies 1.09 Å outwards from a site of In, with 3 Se at 2.52 Å. Those two sites are 2.80 Å apart, one above the other.", "transition": "(+2/0)", "above_the_valence_band_eV": {"HSE06": -0.41, "screened hybrid": -0.05, "r²SCAN+rVV10": -0.74}}]}, "formation_energy_eV_per_formula_unit": {"HSE06": -1.29, "r²SCAN+rVV10": -1.2, "rev-vdW-DF2": -0.89}}, "formation_energy_when_neutral_eV": {"from fcc Ni": {"HSE06": 0.93, "r²SCAN+rVV10": 1.09, "rev-vdW-DF2": 0.96}}, "energy_released_as_the_free_neutral_atom_joins_the_sheet_eV": {"HSE06": 2.44, "r²SCAN+rVV10": 3.75, "rev-vdW-DF2": 3.92}, "charge_with_the_Fermi_level_at_mid_gap": {"HSE06": "+1", "screened hybrid": "+1 or 0", "r²SCAN+rVV10": "0", "rev-vdW-DF2": "0"}, "charges_stable_within_the_gap": {"HSE06": [1, 0], "screened hybrid": [1, 0]}, "charge_transition_levels": [{"transition": "(+1/0)", "from_the_vacuum_eV": {"HSE06": -5.14, "screened hybrid": -5.3, "r²SCAN+rVV10": -5.65, "rev-vdW-DF2": -5.86, "r²SCAN+rVV10 with spin–orbit coupling": -5.65}, "above_the_valence_band_eV": {"HSE06": 1.29, "screened hybrid": 1.64, "r²SCAN+rVV10": 0.62, "rev-vdW-DF2": 0.29, "r²SCAN+rVV10 with spin–orbit coupling": 0.59}, "below_the_conduction_band_eV": {"HSE06": 0.98, "screened hybrid": 1.53, "r²SCAN+rVV10": 1.45, "rev-vdW-DF2": 1.17, "r²SCAN+rVV10 with spin–orbit coupling": 1.45}}], "agreement_of_the_methods": "HSE06, r²SCAN+rVV10 and rev-vdW-DF2 agree on the sign of the formation energy from the elements, and span 0.16 eV, or 15% of the largest. HSE06, screened hybrid, r²SCAN+rVV10 and rev-vdW-DF2 disagree on its charge at mid-gap, though a level lies close to there. From the vacuum, the 4 functionals' (+1/0) levels span 0.72 eV, or 32% of HSE06's gap.", "states": [{"charge": 1, "method": "HSE06", "net_spin_μB": 1, "structure": "One Ni lies in the sheet's middle plane, in line with a site of Se along the normal, with 2 Se at 2.50 Å and 6 In at 2.83 (×4) and 2.85 (×2) Å.", "largest_moments_μB": ["Ni 0.79"], "Bader_charges_e": ["Ni +0.11"], "one_electron_levels_in_the_gap_eV": {"HSE06": ["1.95: down, empty, 45% on In, 33% on Ni, 22% on Se"], "r²SCAN+rVV10 with spin–orbit coupling": ["0.08: filled", "1.02: empty"]}, "charge_correction_eV": 0.69, "nearest_atoms": ["Ni 0.00 0.00 0.00", "Se -0.02 0.00 2.50", "Se -0.02 0.00 -2.51", "In 2.11 1.23 1.42", "In 2.11 1.23 -1.42", "In -0.01 -2.46 -1.42", "In -0.01 -2.46 1.42", "In -2.15 1.23 -1.42", "In -2.15 1.23 1.42"]}, {"charge": 0, "method": "HSE06", "net_spin_μB": 0, "structure": "One Ni lies 0.33 Å from the sheet's middle plane, in line with a site of Se along the normal, with 6 In at 2.55 (×3) and 2.71 (×3) Å and 1 Se at 2.58 Å.", "Bader_charges_e": ["Ni -0.38"], "one_electron_levels_in_the_gap_eV": {"HSE06": ["0.06 (×2): filled, 60% on Se, 30% on In, 10% on Ni", "0.12: filled, 46% on Se, 35% on Ni, 19% on In"], "r²SCAN+rVV10 with spin–orbit coupling": ["0.17 (×4): filled", "0.23 (×2): filled"]}, "nearest_atoms": ["Ni 0.00 0.00 -0.32", "In 0.00 -2.27 -1.48", "In 1.97 1.14 -1.48", "In -1.97 1.14 -1.48", "Se 0.00 0.00 -2.90", "In 1.76 1.02 1.47", "In 0.00 -2.03 1.47", "In -1.76 1.02 1.47", "Se 0.00 0.00 3.20"], "next_states_found": [{"higher_by_eV": {"HSE06": 0.0}, "net_spin_μB": 0, "structure": "One Ni lies in the sheet's middle plane, in line with a site of Se along the normal, with 2 Se at 2.39 Å and 6 In at 2.84 (×4) and 2.85 (×2) Å."}]}], "lowest_neutral_shapes_of_the_search": [{"method": "r²SCAN+rVV10, roughly, in the small cell", "above_the_lowest_eV": 0.0, "net_spin_μB": 0, "structure": "One Ni lies 0.33 Å from the sheet's middle plane, in line with a site of Se along the normal, with 6 In at 2.54 (×3) and 2.68 (×3) Å and 1 Se at 2.60 Å."}, {"method": "r²SCAN+rVV10, roughly, in the small cell", "above_the_lowest_eV": 0.08, "net_spin_μB": 0, "structure": "One Ni lies in the sheet's middle plane, in line with a site of Se along the normal, with 2 Se at 2.43 Å and 6 In at 2.82 (×5) and 2.83 Å."}, {"method": "r²SCAN+rVV10, roughly, in the small cell", "above_the_lowest_eV": 0.55, "net_spin_μB": 0, "structure": "One Ni lies 2.44 Å from the sheet's middle plane, in a hollow, with 3 Se at 2.33 and 2.41 (×2) Å and 3 In at 2.53, 2.55 and 2.65 Å."}, {"method": "r²SCAN+rVV10, roughly, in the small cell", "above_the_lowest_eV": 0.68, "net_spin_μB": 0, "structure": "One Ni lies in the sheet's middle plane, in a hollow, with 6 In at 2.61 Å."}], "run_times": ["r²SCAN+rVV10 single point in our DFT code (36 atoms): 12 s on 4 vCPUs (AMD EPYC).", "r²SCAN+rVV10 rough relaxations of the search, up to eight in turn, in our DFT code, 20 runs (37 atoms): 147 to 3,216 s each on 4 vCPUs (AMD EPYC, Intel Xeon).", "relaxations with a learned potential, and not DFT (37 atoms): 3 s on one shared H100.", "relaxations with the learned potential PET-MAD, and not DFT (37 atoms): 100 s on 16 vCPUs (Intel Xeon).", "r²SCAN+rVV10 single point in our DFT code, 5 runs (144 to 145 atoms): 79 to 310 s each on 16 vCPUs (AMD EPYC, Intel Xeon).", "r²SCAN+rVV10 relaxation in our DFT code, 9 runs (145 atoms): 108 to 809 s each on 16 vCPUs (AMD EPYC, Intel Xeon).", "HSE06 single point in our DFT code (144 atoms): 15 s on one H200.", "HSE06 relaxation in our DFT code, 9 runs (145 atoms): 14 to 29 s each on one H200.", "HSE06 relaxation in our DFT code (145 atoms): 57 s on one H100.", "HSE06 search for a lower electronic state in our DFT code, 3 runs (145 atoms): 62 to 169 s each on one H200.", "r²SCAN+rVV10 search for a lower electronic state in our DFT code, in which at least one calculation stopped for want of memory, 2 runs (145 atoms): 379 to 512 s each on 16 vCPUs (Intel Xeon).", "r²SCAN+rVV10 search for a lower electronic state in our DFT code, 2 runs (145 atoms): 23 to 24 s each on one H200.", "screened hybrid single point in our DFT code (144 atoms): 53 s on one H200.", "screened hybrid single point with a search for a lower electronic state in our DFT code, 3 runs (145 atoms): 76 to 193 s each on one H200.", "rev-vdW-DF2 single point in our DFT code (144 atoms): 48 s on 16 vCPUs (AMD EPYC).", "rev-vdW-DF2 relaxation with a search for a lower electronic state in our DFT code, 3 runs (145 atoms): 137 to 379 s each on 16 vCPUs (AMD EPYC, Intel Xeon).", "r²SCAN+rVV10 spin–orbit single point in our DFT code (144 atoms): 18 s on one H200.", "r²SCAN+rVV10 spin–orbit single point with a search for a lower electronic state in our DFT code, 3 runs (145 atoms): 27 to 50 s each on one H200.", "r²SCAN+rVV10 search for a lower electronic state in our DFT code, 2 runs (145 atoms): 639 to 1,290 s each on 16 vCPUs (AMD EPYC, Intel Xeon).", "HSE06 search for a lower electronic state in our DFT code, in which at least one calculation stopped for want of memory (145 atoms): 2,243 s on 16 vCPUs (Intel Xeon).", "HSE06 search for a lower electronic state in our DFT code (145 atoms): 1,327 s on 60 vCPUs (AMD EPYC)."]}